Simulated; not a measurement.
{"formula": "Sc8Zr", "space_group": "Fmm2", "property": "a calculation that gave no result", "of": {"calculation": "magnetocrystalline anisotropy", "settings": {"functional": "r2SCAN", "self-consistent": false}}, "method": {"name": "magnetocrystalline anisotropy, for the crystal as relaxed in r²SCAN", "program": "dft"}, "notes": ["The remaining notes are on the crystal's structure and ground state.", "r²SCAN can give a metal moments that are too large, or that the real one lacks, and can choose the wrong order."], "caution": "The crystal's structure or ground state is in some doubt; see the notes after the results.", "structure": {"cell": {"a": 4.766, "b": 14.299, "c": 13.095}, "sites": [["Sc", "4a", 0, 0, 0], ["Sc", "4a", 0, 0, 0.3298], ["Sc", "8c", 0, 0.1632, 0.1623], ["Sc", "8c", 0, 0.1649, 0.8303], ["Sc", "8c", 0, 0.166, 0.5014], ["Zr", "4a", 0, 0, 0.663]], "relaxed_in": "r²SCAN", "starting_structure": "a calculated one from the Alexandria database"}, "ground_state": {"method": "r²SCAN", "program": "dft", "energy_above_hull_meV_per_atom": 69, "magnetic_order": "ferromagnetic"}, "notes_on_the_results": {"notes": ["The anisotropy is not settled, since the spins' response to spin–orbit coupling could not be solved.", "The remaining notes are on the crystal's structure and ground state.", "The crystal's structure is within 0.1 Å of space group Fmmm.", "The crystal's relaxation began in space group I4/mmm with 9 atoms in the primitive cell, and didn't keep that symmetry.", "Another structure of this formula, one from our own calculations in space group Cm, lies 62 meV per atom below the crystal."]}, "run_times": {"this_calculation": ["r²SCAN single point with force-theorem magnetic anisotropy, stopped by an error (9 atoms, 192 k-points, spin-polarised): 2.4 min on 16 vCPUs (AMD EPYC)."]}}